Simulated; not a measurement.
{"formula": "Li2IrCl6", "space_group": "R-3", "property": "band gap", "method": {"name": "HSE06, without phonons or spin–orbit coupling", "program": "The DFT code (and the DFT code for the ground state's spin–orbit coupling)", "known_error": "In our one test on a magnet of a 4d or 5d metal HSE06's gap was about 2 eV wider than the measured one, and in 44 magnetic insulators of 3d metals it missed by 0.7 eV on average."}, "notes": ["The least direct gap is taken within one spin.", "HSE06's band edges were sought on its k-mesh, at points where the ground state's bands lie at or near their edges, and where its own levels pointed to a narrower gap. So a place that symmetry doesn't fix is usually taken from those bands, and is only rough.", "HSE06 with spin–orbit coupling isn't set up here for magnets.", "Spin–orbit coupling, which is left out, may change this gap.", "An atomic sphere holds only a third to three quarters of a 4d or 5d ion's spin.", "Coordinates of k are in the reciprocal axes of the conventional cell.", "The remaining notes are on the crystal's structure and ground state.", "The ground state's two gaps alone don't show whether spin–orbit coupling has inverted the bands.", "Without a U, r²SCAN+rVV10 can turn an insulating oxide or halide with moments into a metal.", "The magnetic orders were compared without spin–orbit coupling, which is strong on Ir, and can change which is lowest.", "r²SCAN+rVV10 can give a metal moments that are too large, or that the real one lacks, and can choose the wrong order."], "caution": "The crystal's structure or ground state is in some doubt; see the notes after the results.", "values": {"band_gap_eV": 0.93, "gap_type": "indirect", "valence_top_at": "near k = (0.43, 0, 0)", "conduction_bottom_at": "Γ", "least_direct_gap_eV": 1.25, "least_direct_gap_at": "Γ", "band_gap_with_spin_orbit_eV": null, "sizes_of_the_largest_moments_within_atomic_spheres_μB": {"Ir": 0.61}}, "structure": {"cell": {"a": 6.164, "c": 16.807}, "sites": [["Li", "6c", 0, 0, 0.3313], ["Ir", "3a", 0, 0, 0], ["Cl", "18f", 0.0042, 0.3126, 0.0792]], "relaxed_in": "r²SCAN+rVV10", "starting_structure": "a calculated one, made by putting other elements into a structure from the Materials Project or the Crystallography Open Database and relaxing it with the learned potential PET-OMat"}, "ground_state": {"method": "r²SCAN+rVV10", "program": "The DFT code, and the DFT code for spin–orbit coupling, in r²SCAN's locally collinear form", "energy_above_hull_meV_per_atom": 0, "band_gap_eV": 0.0, "band_gap_with_spin_orbit_eV": 0.29, "magnetic_order": "ferromagnetic", "kind_of_order_is_decided_in_this_method": false}, "notes_on_the_results": {"notes": ["Both edges belong to the minority spin.", "The structure was relaxed as a metal's, since r²SCAN+rVV10 leaves it no gap.", "The remaining notes are on the crystal's structure and ground state.", "The magnetic order is undecided, since the lowest states are too close to rank with confidence.", "The Ir ions lie on a symmetry axis and, by a rough count from the net moment, may have their d level partly filled. Uniform strains that split it led to no clearly lower state, but no run started from a Jahn–Teller distortion that alternates from ion to ion. So r²SCAN+rVV10 could have missed a gap that needs such a distortion, or an order of the orbitals or charges.", "Spin–orbit coupling takes the ground state's largest spin moment from 0.52 to 0.07 μB.", "The run with the coupling has a gap of 0.29 eV, and the ground state has none without it, where one under 0.05 eV counts as none.", "With spin–orbit coupling, Ir's spin density can point many ways within each atom, and r²SCAN has no unique form for that. The run with it takes the locally collinear form, which follows the spin's direction at each point. The gap and Ir's spin can depend strongly on that choice, and on the code. The projected form, which is the DFT code's default and takes only the spin along one axis, tends to give narrower gaps, and the multicollinear form wider ones. None is known to be the most accurate."]}, "run_times": {"this_property": ["HSE06 single point with band energies, 3 runs (9 atoms, 98 k-points, spin-polarised): from 45 s (bands at 4 k-points) to 57 s (bands at 3 k-points) on 16 vCPUs (Intel Xeon), summing to 2.6 min.", "PBEsol+U single point, 2 runs (9 atoms, 16 k-points, spin-polarised): 4 s each on 4 vCPUs (Intel Xeon).", "PBEsol+U search for the lowest filling of the orbitals (9 atoms, 16 k-points, spin-polarised, light settings): 32 s on 4 vCPUs (Intel Xeon).", "Together these used 45 vCPU-minutes."]}}